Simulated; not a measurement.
{"formula": "SrPd2InGa", "space_group": "P4/nmm", "property": "Bader charges", "method": {"name": "r²SCAN, with Bader's analysis of the density", "program": "our DFT code", "known_error": "In our tests on over 100 crystals, our DFT code's and VASP's mean charges of an element differed by 0.01 e in the median, and by about 0.3 e at most, in perchlorates, where our DFT code's match a calculation with all the electrons."}, "notes": ["Sites are numbered by element in the order of the structure's list, and are given only where an element's atoms differ by 0.05 e or more.", "A Bader charge is not an oxidation state: in a salt it's usually smaller, and in an alloy it also counts how the atoms share the space.", "Our own script averages the atoms' charges, and gives any maximum of the density on a bond between two like atoms of a non-metal or metalloid to those atoms.", "Electrons between the atoms, as in an electride, count as an atom's unless the density has a maximum there."], "structure": {"origin_choice": 2, "cell": {"a": 4.501, "c": 10.588}, "sites": [["Sr", "2c", 0.25, 0.25, 0.233], ["Pd", "2a", 0.75, 0.25, 0], ["Pd", "2c", 0.25, 0.25, 0.652], ["In", "2b", 0.75, 0.25, 0.5], ["Ga", "2c", 0.25, 0.25, 0.8891]], "relaxed_in": "r²SCAN", "starting_structure": "a calculated one from the Open Quantum Materials Database"}, "values": {"mean_charges_e": {"Sr": 1.43, "Pd": -0.91, "In": 0.2, "Ga": 0.21}, "charges_of_unlike_sites_e": {"Pd1": -0.77, "Pd2": -1.06}, "mean_basin_volumes_Å3": {"Sr": 19.0, "Pd": 24.3, "In": 22.7, "Ga": 17.1}}, "ground_state": {"method": "r²SCAN", "program": "our DFT code", "energy_above_hull_meV_per_atom": 20, "magnetic_order": "none"}, "run_times": {"this_property": ["Our DFT code, r²SCAN single point with Bader charges (10 atoms, 384 k-points): 19 s on 4 vCPUs (AMD EPYC)."]}}